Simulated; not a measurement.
{"formula": "Sr2CrSnO6", "space_group": "C2/m", "property": "band gap and magnetic moments under pressure", "method": {"name": "r²SCAN+U (U = 1 eV on Cr), from cells of slightly less and more volume with the shape and atoms relaxed, at 0 K", "program": "dft", "known_error": "In our tests of r²SCAN on nine mostly stiff crystals without moments, the gap's dE/d ln V was on average 1.0 eV from the measured one and its dE/dP 7 meV per GPa, though a soft crystal's error per GPa can be many times that, and those tests say nothing of a magnet's slopes."}, "notes": ["The slopes leave out spin–orbit coupling, which can change them.", "The remaining notes are on the crystal's structure and ground state.", "r²SCAN+U can choose the wrong magnetic order, or give one to a crystal that really has none.", "With a U, an order of the d orbitals can distort a crystal far more than it really does."], "caution": "Some of these results are doubtful; see the notes after them.", "values": {"gap_slope_with_pressure_meV_per_GPa": 0.5, "gap_slope_with_log_volume_eV": -0.08, "least_direct_gap_slope_with_log_volume_eV": -0.08, "log_moment_slope_with_log_volume": 0.45, "hydrostatic_bulk_modulus_GPa": 174}, "structure": {"cell": {"a": 9.666, "b": 5.528, "c": 5.58, "beta": 124.83}, "sites": [["Sr", "4i", 0.2509, 0, 0.7535], ["Cr", "2a", 0, 0, 0], ["Sn", "2d", 0, 0.5, 0.5], ["O", "4i", 0.2466, 0, 0.298], ["O", "8j", 0.0268, 0.241, 0.7879]], "relaxed_in": "r²SCAN+U (U = 1 eV on Cr)", "starting_structure": "a calculated one from the Alexandria database"}, "ground_state": {"method": "r²SCAN+U", "program": "dft", "energy_above_hull_meV_per_atom": 51, "band_gap_eV": 0.38, "band_gap_with_spin_orbit_eV": 0.38, "magnetic_order": "ferromagnetic"}, "notes_on_the_results": {"notes": ["With 1% less and more volume (steps of 0.01 in ln V), and the shape and atoms relaxed, in the same magnetic order, the pressure changes by +1.78 and −1.70 GPa, which is a bulk modulus of 174 GPa. Each 1% of volume changes a by 0.34%, b by 0.33% and c by 0.29%, and the angles too.", "The r²SCAN+U gap changes by +1 meV when squeezed and by −1 meV when stretched, so dE/d ln V is −0.08 eV and dE/dP is 0.5 meV per GPa.", "The gap stays direct, so the least direct gap has nearly the same slope.", "The integral of the spin density's size, which is 0.24 μB per atom, changes by −0.44% when squeezed and by +0.46% when stretched, so d ln m/d ln V is 0.45. The net moment doesn't change.", "Its elastic constants didn't settle whether the structure is mechanically stable, and these results are for it with its symmetry kept.", "A slope of under 1 eV in the volume is within the method's error, so even its sign is unsure.", "The remaining notes are on the crystal's structure and ground state.", "The crystal's relaxation began in space group Fm-3m with 10 atoms in the primitive cell, and didn't keep that symmetry.", "In our tests on oxides of tetravalent or pentavalent Cr, so narrow a gap in r²SCAN with a U was typically a quarter of HSE06's. So it may be several times too narrow, though the only one that we could set against measurement was too wide."]}, "run_times": {"this_property": ["r²SCAN+U relaxation in a fixed cell, 7 runs (20 atoms, 192 k-points, spin-polarised): from 26 s (1 step) to 72 s (5 steps) on 16 vCPUs (AMD EPYC), summing to 5.6 min.", "r²SCAN+U single point, 3 runs (10 atoms, 300 k-points, spin-polarised): 10 to 13 s each on 16 vCPUs (AMD EPYC), summing to 34 s.", "r²SCAN+U single point with band energies, 3 runs (10 atoms, 300 k-points, bands at 67 k-points, spin-polarised): 13 to 21 s each on 16 vCPUs (AMD EPYC), summing to 48 s.", "Together these used 1.9 vCPU-hours."]}}